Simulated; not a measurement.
{"formula": "AgCd2GaSe2S2", "space_group": "Cm", "property": "second-order optical susceptibility", "method": {"name": "r²SCAN perturbation theory to third order, for the electrons at low frequency with the ions held, on the structure from r²SCAN+rVV10", "program": "The DFT code, with our own scripts for the figures over directions", "known_error": "The error of these figures isn't known, since our tests against measurement counted no such run."}, "notes": ["The response has local fields but no excitons, and keeps r²SCAN's own gap, which is about 0.4 eV on its k-mesh, though a mesh can miss the band edges.", "The remaining notes are on the crystal's structure and ground state.", "r²SCAN+rVV10 puts Cu's and Ag's filled d levels too high, so such a compound's gap is typically 0.6 to 1.1 eV too narrow, and can close."], "caution": "Some of these results are doubtful; see the notes after them.", "values": {"powder_d_pm_per_V": null, "largest_d_with_pump_and_harmonic_polarised_alike_pm_per_V": null}, "structure": {"cell": {"a": 14.988, "b": 4.046, "c": 7.223, "beta": 115.86}, "sites": [["Ag", "2a", 0, 0, 0], ["Cd", "2a", 0.2117, 0, 0.882], ["Cd", "2a", 0.7344, 0, 0.4397], ["Ga", "2a", 0.4801, 0, 0.4591], ["Se", "2a", 0.3009, 0, 0.2993], ["Se", "2a", 0.8032, 0, 0.8294], ["S", "2a", 0.024, 0, 0.6654], ["S", "2a", 0.5487, 0, 0.2384]], "relaxed_in": "r²SCAN+rVV10", "starting_structure": "a calculated one from the Alexandria database"}, "ground_state": {"method": "r²SCAN+rVV10", "program": "dft", "energy_above_hull_meV_per_atom": 84, "magnetic_order": "none"}, "notes_on_the_results": {"notes": ["This run failed a check, so its figures are only in these notes, as calculated, and aren't given as values. In r²SCAN+rVV10 the least direct gap is only 0.40 eV, under our limit of 0.7 eV, below which a response of third order depends strongly on the gap, and may not be converged.", "d = χ⁽²⁾/2 in pm/V, with x along a, y along b and z normal to both: d₃₂ = −114, d₃₃ = −47.2, d₁₁ = +28.1, d₁₃ = +27.1, d₃₁ = +9.47, d₁₂ = −6.77, and symmetry gives the rest.", "Kurtz and Perry's root mean square over orientations, as for a powder, is 82.9 pm/V. With the pump and its harmonic polarised alike, d reaches 142 pm/V, at θ = 51° from z and φ = 93° from x.", "The electrons' refractive index at low frequency is 2.590 for light polarised at θ = 76° from z and φ = 180° from x; 2.625 at θ = 14° from z and φ = 0° from x; 2.691 along b (x lies along a, and z is normal to a and b). Miller's ratio, the powder's d over the cube of the mean susceptibility of 5.95, is 0.394 pm/V. The run bounds its own numerical error at 0.80 pm/V in an entry of d.", "The remaining notes are on the crystal's structure and ground state.", "Learned potentials relaxed some other structures of this formula and put them higher, and DFT didn't calculate them, so one may still be lower."]}, "run_times": {"this_property": ["r²SCAN DFPT Raman tensors and χ⁽²⁾ with their ground state (8 atoms, 48 k-points, 384-point k-mesh for the density and further k-points of its own for the field's response): 9.9 min on 16 vCPUs (AMD EPYC)."]}}